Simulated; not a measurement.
{"formula": "Y2Zn3", "space_group": "Cmcm", "property": "plasma frequency and Fermi velocity", "method": {"name": "r²SCAN", "program": "The DFT code and BoltzTraP2 26.3.1", "known_error": "In our tests on 28 metals, its plasma frequencies missed the measured ones by 13% in the median and were mostly too high, most of all in the magnets Fe and FeSn, at 1.7 and 2.6 times the measured."}, "notes": ["BoltzTraP2 interpolated the bands from 3091 irreducible k-points. The sums over the Fermi surface are at 300 K, without spin–orbit coupling. The plasma frequency is Drude's, unscreened. All electrons are taken to have one mean free path λ, which isn't calculated. Correlations that make electrons heavier are left out.", "These are the figures of the magnetic order that is given, and can change much with that order."], "caution": "The crystal's structure or ground state is in some doubt; see the notes after the results.", "structure": {"cell": {"a": 3.664, "b": 26.665, "c": 4.386}, "sites": [["Y", "4c", 0, 0.0717, 0.25], ["Y", "4c", 0, 0.7926, 0.25], ["Zn", "4c", 0, 0.3825, 0.25], ["Zn", "4c", 0, 0.4767, 0.25], ["Zn", "4c", 0, 0.6694, 0.25]], "relaxed_in": "r²SCAN", "starting_structure": "a calculated one from the Alexandria database"}, "values": {"plasma_frequency_eV": 3.93, "rms_fermi_velocity_1e5_m_per_s": 4.36, "resistivity_times_mean_free_path_1e-16_ohm_m2": 14.8, "lowest_plasma_frequency_eV": 2.66, "highest_plasma_frequency_eV": 4.91, "resistivity_times_mean_free_path_along_best_axis_1e-16_ohm_m2": 9.88, "resistivity_times_mean_free_path_along_worst_axis_1e-16_ohm_m2": 34.1, "spin_polarisation_of_current_percent": 12}, "ground_state": {"method": "r²SCAN", "program": "dft", "energy_above_hull_meV_per_atom": 25, "magnetic_order": "ferromagnetic", "kind_of_order_is_decided_in_this_method": false}, "notes_on_the_results": {"notes": ["The plasma frequency is 4.91 eV along a, 3.88 along c and 2.66 along b, with a root mean square of 3.93.", "The resistivity times λ is 9.88 × 10⁻¹⁶ Ω m² along a, 13.8 along c and 34.1 along b, with a harmonic mean of 14.8.", "The mean plasma frequency is 2.94 eV for the majority spin and 2.61 eV for the minority spin, which add in squares. In these sums the two spins have 0.40 and 0.27 states per eV and atom, with root-mean-square velocities of 4.22 and 4.56 × 10⁵ m/s. With one relaxation time, the current's spin polarisation is 12%, in favour of the majority spin.", "The remaining notes are on the crystal's structure and ground state.", "The magnetic order is undecided, since the lowest states are too close to rank with confidence. DFT often gives a metal weak moments that the real one lacks, so this one's may not be real."]}, "run_times": {"this_property": ["r²SCAN single point with band energies, 15 runs (10 atoms, 640 k-points, spin-polarised): from 34 s (bands at 96 k-points) to 53 s (bands at 468 k-points) on 16 vCPUs (AMD EPYC), summing to 11 min.", "BoltzTraP2, band interpolation and Boltzmann transport, 5 runs (10 atoms, 21 bands): from 8 s (96 irreducible k-points) to 1.7 min (3,091 irreducible k-points) on 4 vCPUs (AMD EPYC), summing to 2.6 min.", "Together these used 3.1 vCPU-hours."]}}